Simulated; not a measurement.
{"formula": "ZnInBr3", "space_group": "P1", "property": "relaxed structure and formation energy", "method": {"name": "r²SCAN+rVV10", "program": "dft"}, "notes": ["The hull is built from a list of measured and predicted phases of these elements, in the same method. Most of those were relaxed by a learned potential and then loosely by DFT, which in a few left the potential's cell as it was.", "A label such as Zn1 counts that element's sites, in the structure's order.", "The formation energy is relative to hcp Zn, fcc In and solid Br₂.", "The gap of a halide in r²SCAN+rVV10 is typically 25 to 35% too narrow, by our tests."], "caution": "Some of these results are doubtful; see the notes after them.", "structure": {"cell": {"a": 6.625, "b": 6.337, "c": 7.549, "alpha": 78.56, "beta": 90.05, "gamma": 86.14}, "sites": [["Zn", "1a", 0, 0, 0], ["Zn", "1a", 0.496, 0.0651, 0.701], ["In", "1a", 0.054, 0.6859, 0.5737], ["In", "1a", 0.5645, 0.5337, 0.14], ["Br", "1a", 0.041, 0.6208, 0.009], ["Br", "1a", 0.304, 0.2642, 0.4526], ["Br", "1a", 0.3458, 0.1184, 0.9867], ["Br", "1a", 0.5281, 0.6921, 0.6871], ["Br", "1a", 0.84, 0.1837, 0.7139], ["Br", "1a", 0.8171, 0.0782, 0.2485]], "relaxed_in": "r²SCAN+rVV10", "before_relaxation": {"source": "a calculated one from the Open Quantum Materials Database", "space_group": "P1", "cell": {"a": 6.612, "b": 6.843, "c": 8.473, "alpha": 69.57, "beta": 88.55, "gamma": 83.33}, "sites": [["Zn", "1a", 0, 0, 0], ["Zn", "1a", 0.4941, 0.1332, 0.6994], ["In", "1a", 0.0361, 0.7276, 0.6008], ["In", "1a", 0.5458, 0.4957, 0.0987], ["Br", "1a", 0.0251, 0.6398, 0.0177], ["Br", "1a", 0.3305, 0.4074, 0.4615], ["Br", "1a", 0.3495, 0.1182, 0.9777], ["Br", "1a", 0.5138, 0.7911, 0.6771], ["Br", "1a", 0.8445, 0.23, 0.723], ["Br", "1a", 0.8483, 0.0608, 0.2412]]}}, "values": {"formation_energy_eV_per_atom": -0.881, "energy_above_hull_meV_per_atom": 22, "cohesive_energy_eV_per_atom": 2.64, "band_gap_eV": 3.19, "gap_is_direct": false, "least_direct_gap_eV": 3.23, "density_g_per_cm3": 4.5, "volume_Å3_per_atom": 30.99, "magnetic_order": "none", "dimensions_of_bonding": 3, "is_polar": true, "nearest_neighbours_Å": {"Zn–Br": 2.35, "In–Br": 3.2}, "neighbours": {"Zn1 and Zn2": "4 Br at 2.35 to 2.45 Å [ZnBr₄ tetrahedron, angles 104 to 114°]", "In1": "7 Br at 3.23 to 3.72 Å [1 more Br at 4.06 Å]", "In2": "6 Br at 3.20 to 3.58 Å [1 more Br at 3.84 Å]", "Br1 and Br4": "1 Zn at 2.38 to 2.39 Å and 3 In at 3.23 to 3.59 Å", "Br2 and Br6": "1 Zn at 2.35 to 2.36 Å and 2 In at 3.20 to 3.42 Å", "Br3": "2 Zn at 2.45 Å (109° apart) and 1 In at 3.48 Å", "Br5": "2 Zn at 2.44 and 2.45 Å (109° apart) and 2 In at 3.54 and 3.72 Å"}, "shortest_distances_of_other_pairs_Å": {"Zn–Zn": 3.98}, "lowest_mixture_of_other_formulas": [{"formula": "ZnBr2", "space_group": "I4_1/acd", "share_of_atoms": 0.6, "formation_energy_eV_per_atom": -1.011, "structure_is_from": "the Materials Project"}, {"formula": "InBr", "space_group": "Cmcm", "share_of_atoms": 0.4, "formation_energy_eV_per_atom": -0.741, "structure_is_from": "the Materials Project"}], "energy_above_that_mixture_meV_per_atom": 22}, "notes_on_the_results": {"notes": ["DFT reaches this structure both by itself and after a learned potential has taken the relaxation's first steps. No distortion of lower symmetry was looked for, except any that an order of spins or orbitals brings, so the crystal may be unstable against one.", "The crystal's relaxation moved far from the starting structure.", "Through its 4 Br, each Zn shares an edge with 1 In, and corners with 2 Zn (Zn–Br–Zn 109°) and 6 In. Through its 7 Br, In1 shares edges with 2 Zn and 2 In, and corners with 5 Zn and 6 In. Through its 6 Br, In2 shares edges with 2 In, and corners with 7 Zn and 4 In (In–Br–In 97 to 149°).", "Another structure of this formula, one built by analogy in space group Pnma, lies 9 meV per atom above the crystal.", "No moments survive from a start with parallel spins.", "The band gap is indirect, from the zone-boundary point k = (0.5, 0, −0.5) to a point near k = (0.38, 0, −0.5). At their nearest, the two edges' k-points lie 0.11 Å⁻¹ apart. The least direct gap lies at a point near k = (−0.41, 0.01, 0.5). Here k is in the reciprocal axes of the conventional cell."], "on_the_method": {"known_error": "On compounds with a large volume per atom in our tests, it missed measured formation enthalpies by 0.06 eV per atom and volumes by 1.7% on average. Its competing phases and elements may have used any of our builds. Put on one zero, their energies agreed within 0.13 meV per atom in nine of ten, but about one magnetic run in fifty ended in another state."}}, "run_times": {"relaxation_and_ground_state": ["The learned potential PET-MAD, first guess at the structure, which DFT may not use (10 atoms): 17 s on 4 vCPUs (Intel Xeon).", "r²SCAN+rVV10 single point, 2 runs (10 atoms, spin-polarised): 10 s (32 k-points) and 11 s (36 k-points) on 16 vCPUs (Intel Xeon).", "r²SCAN+rVV10 relaxation, 4 runs (10 atoms): from 3 s (3×3×3 k-mesh, 2 steps) to 17 s (120 k-points, 2 steps) on 16 vCPUs, summing to 47 s.", "r²SCAN+rVV10 single point with band energies, 3 runs (10 atoms, 36 k-points): from 12 s (bands at 45 k-points) to 22 s (bands at 141 k-points) on 16 vCPUs (Intel Xeon), summing to 51 s.", "Together these used 33 vCPU-minutes."]}}